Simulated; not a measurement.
{"material": "amorphous SiO₂/largely crystalline HfO₂ with an oxide layer of 75% Zr and 25% Ta", "family": "dipole layers between amorphous silica and largely crystalline hafnia", "design": {"dopant": "Zr", "codopant": "Ta", "share": 25}, "added_cations_1e14_per_cm2": {"Ta": 1.81, "Zr": 5.44}, "method": "Learned potentials made this structure. NEP89 quenched the two films, and PET-MAD relaxed them, and then, with every mass set to 25 u, melted the middle of the stack at 5000 K, held it at 3200 K for 4.5 ps, cooled it to 1400 K in 9 ps and then to 100 K, and relaxed it. r²SCAN at 500 eV (PAW, Γ point, dipole correction) then relaxed it for up to 12 steps, towards 0.12 eV/Å. Atoms tagged 0 stayed where the potentials put them, and those tagged 2 moved as one body. The undoped stacks' and crystalline oxides' values were calculated beforehand in the DFT code, with the same PAW files. A threshold shift is the vacuum step of a blank, which is the same stack with a layer of HfO₂, less this stack's.", "check_against_measurements": "This method missed its check: for six elements, differences between mean shifts were 0.32 V off, where 0.25 was allowed and predicting no change gives 0.44. That supports a large change's direction, and not its size. The other quantities are unchecked. No measured shift was compared for Zr.", "limits": "There is no silicon channel, gate metal or fixed charge, and the layer was put at the interface by hand. The potentials have no explicit long-range electrostatics. PET-MAD's energies favour large dipoles more than r²SCAN's do, so it probably exaggerates differences between layers. The slab's free faces can set its gap. The melt's height is fixed by an assumed volume for each oxide, which the added thickness mostly repeats.", "note": "This is one small glass. Its step scatters from glass to glass by 0.6 to 1.2 V, depending on the layer, so only the mean of many is a prediction. A state's shares are as the DFT code divides it among the atoms, and another division would give other shares.", "zero_of_the_shifts": "The blank only adds HfO₂ to HfO₂, which should shift nothing, yet its vacuum step lies 0.26 ± 0.05 V from that of the stack with no layer, for an unknown cause. So the zero of these shifts is unsure by about that much, and those from the blank were mostly more negative than the measured ones. This layer's mean shift is negative from the blank and positive from the stack with no layer, so the calculation doesn't show which way it moves a threshold.", "threshold_shift_of_all_cells_V": {"mean": -0.126, "standard_error": 0.059, "cells": 127, "mean_from_the_stack_with_no_layer": 0.139}, "r2SCAN": {"vacuum_step_hafnia_less_silica_eV": -1.659, "slab_gap_eV": 4.126, "highest_filled_state_shares": {"O": 0.94, "Si": 0.0, "Hf": 0.05, "Zr": 0.01, "Ta": 0.0}, "lowest_empty_state_shares": {"O": 0.39, "Si": 0.0, "Hf": 0.6, "Zr": 0.01, "Ta": 0.0}, "threshold_shift_V": 0.691, "largest_force_left_eV_per_angstrom": 0.09, "dopants": {"Ta": {"effective_coordination_number": 4.64, "oxygen_bond_angstrom": 1.908, "share_of_its_oxygens_on_Si": 0.33, "share_of_its_oxygens_on_Hf": 0.11}, "Zr": {"effective_coordination_number": 4.84, "oxygen_bond_angstrom": 2.053, "share_of_its_oxygens_on_Si": 0.28, "share_of_its_oxygens_on_Hf": 0.48}}, "Si_O_Si_bridges": 43, "oxygens_on_one_Si": 10, "O_O_bonds": 0}, "structure_from_the_learned_potentials": {"cell_angstrom": [10.5, 10.5, 30.0], "elements": "O O O Si O O Si O O Si Si Si O O Si Si O Si O Si O Si Si Si O O Si O Si O O O Si Si O O Si O O Si O O Si O O O O O O O O O O Si O Si Si O O Si O O O O O O O O Si O O O O Hf Hf O O O O O O O O Hf Hf O O Hf O O O Hf O O O O Hf Hf O O O O Hf O Hf O O O Hf O Hf Hf O O O O O Hf Hf Hf O O O Hf Hf O O Hf O Hf O O O Hf O Hf O O O O Hf O Hf O O Zr Zr O O O O O Ta O O Zr O O O Zr Zr Zr O Ta O O O O O", "tags": "0110111100111100010000100000110111010111101111010000110011100111100010102121122122212112121111111122221112222122121112211221221112222211211222111111111111111111111111111", "positions_angstrom": [[9.99, 1.163, 5.684], [6.614, 0.926, 11.326], [2.573, 0.169, 18.654], [6.334, 0.602, 7.474], [10.31, 8.423, 9.648], [4.928, 3.852, 12.659], [7.398, 6.116, 14.264], [0.601, 9.356, 12.047], [8.33, 4.993, 8.177], [7.31, 4.896, 9.441], [9.883, 2.588, 9.538], [5.022, 8.682, 10.275], [8.955, 10.425, 10.605], [9.87, 4.16, 10.029], [10.016, 8.405, 8.065], [2.273, 7.023, 7.294], [2.165, 5.665, 6.396], [7.549, 7.34, 11.379], [5.89, 4.426, 8.76], [10.462, 2.546, 6.473], [2.137, 4.033, 8.466], [7.879, 7.685, 6.251], [5.159, 3.854, 11.056], [8.198, 4.75, 6.56], [9.816, 9.944, 7.564], [5.176, 10.099, 6.922], [4.969, 8.501, 7.144], [7.59, 0.715, 6.456], [4.707, 4.813, 13.936], [7.626, 6.362, 10.094], [8.616, 7.689, 7.688], [3.755, 4.164, 15.053], [0.172, 4.783, 11.329], [9.863, 9.175, 11.02], [2.608, 6.528, 8.819], [6.787, 4.124, 10.849], [9.007, 10.452, 6.239], [10.49, 3.743, 12.583], [4.121, 4.904, 10.345], [7.68, 0.75, 10.125], [4.641, 2.377, 10.587], [3.49, 7.952, 6.7], [4.008, 7.697, 12.926], [8.837, 8.217, 11.847], [8.308, 2.148, 9.54], [7.246, 0.089, 14.616], [8.546, 9.016, 5.487], [9.153, 1.569, 13.206], [6.987, 0.029, 8.839], [0.841, 7.789, 7.343], [8.214, 6.169, 5.717], [1.482, 3.083, 6.113], [4.151, 0.644, 12.612], [4.974, 0.941, 11.254], [6.249, 7.796, 6.406], [5.566, 3.624, 7.361], [2.688, 5.099, 9.619], [6.489, 8.487, 10.931], [0.13, 1.862, 10.789], [2.477, 4.132, 6.881], [10.492, 2.224, 8.056], [6.164, 5.142, 14.596], [4.06, 7.861, 11.303], [2.55, 8.32, 13.354], [4.548, 10.233, 10.25], [5.664, 2.043, 7.674], [4.088, 3.887, 6.733], [4.992, 8.235, 8.733], [10.473, 2.113, 12.418], [6.736, 4.058, 6.313], [1.704, 4.943, 10.874], [9.41, 3.754, 6.13], [3.567, 0.421, 22.499], [8.919, 0.344, 20.378], [2.155, 5.678, 22.984], [5.197, 3.559, 18.788], [2.396, 9.2, 20.854], [8.775, 2.179, 24.463], [8.777, 9.175, 24.465], [2.409, 5.653, 20.849], [1.04, 0.428, 22.699], [6.291, 3.929, 22.699], [0.718, 9.179, 24.51], [3.957, 3.831, 20.443], [10.071, 0.427, 24.091], [10.286, 8.371, 17.947], [10.1, 5.941, 20.077], [2.156, 9.178, 22.984], [5.034, 2.13, 16.671], [8.776, 5.679, 24.466], [10.101, 8.047, 14.765], [8.866, 4.076, 20.308], [8.19, 2.214, 20.821], [7.674, 0.49, 18.855], [7.378, 7.529, 15.132], [10.117, 9.035, 20.56], [3.729, 7.426, 20.344], [3.993, 3.854, 16.995], [8.819, 7.422, 22.506], [3.526, 9.175, 24.457], [8.819, 0.423, 22.508], [0.717, 2.179, 24.512], [1.102, 9.245, 19.225], [4.936, 9.211, 20.586], [3.676, 0.618, 16.896], [6.292, 0.43, 22.698], [3.566, 3.925, 22.501], [1.038, 3.928, 22.696], [4.819, 7.428, 24.086], [7.666, 5.685, 20.891], [7.407, 9.179, 22.991], [2.154, 2.179, 22.983], [4.934, 5.641, 20.403], [5.965, 2.178, 24.512], [0.628, 5.348, 17.084], [2.714, 4.164, 18.751], [7.647, 4.033, 18.731], [4.818, 0.427, 24.084], [10.071, 3.927, 24.09], [1.426, 2.188, 18.877], [9.694, 0.042, 15.995], [1.04, 7.427, 22.698], [6.292, 7.429, 22.7], [1.229, 5.585, 18.971], [4.819, 3.927, 24.085], [5.966, 5.677, 24.513], [7.59, 9.192, 20.745], [6.176, 5.695, 18.784], [5.147, 0.444, 18.614], [7.406, 2.179, 22.99], [3.524, 2.176, 24.454], [3.526, 5.679, 24.455], [0.719, 5.677, 24.51], [10.071, 7.427, 24.09], [10.142, 2.772, 15.422], [8.813, 7.42, 20.393], [3.568, 7.423, 22.499], [4.94, 2.097, 20.837], [2.391, 2.154, 20.648], [8.816, 3.926, 22.508], [7.406, 5.678, 22.992], [5.965, 9.18, 24.512], [3.948, 0.443, 20.404], [1.222, 5.803, 14.138], [4.061, 6.174, 13.356], [2.44, 10.478, 13.369], [0.571, 7.419, 13.208], [1.28, 1.497, 13.081], [2.637, 0.182, 15.261], [0.116, 3.594, 19.358], [5.064, 7.562, 18.769], [8.775, 5.417, 14.712], [8.838, 1.445, 15.15], [10.211, 6.208, 11.832], [2.164, 7.442, 18.945], [9.163, 8.651, 16.378], [0.087, 0.698, 19.248], [7.24, 9.182, 16.959], [7.674, 2.164, 16.442], [6.336, 9.147, 18.94], [0.051, 4.755, 15.274], [6.612, 2.127, 18.132], [5.171, 5.455, 17.148], [6.238, 9.169, 15.189], [7.177, 6.498, 12.701], [2.436, 2.296, 17.145], [5.168, 8.546, 13.697], [4.804, 9.557, 16.278], [7.602, 7.293, 18.801]]}, "structure_after_r2SCAN": {"cell_angstrom": [10.5, 10.5, 30.0], "elements": "O O O Si O O Si O O Si Si Si O O Si Si O Si O Si O Si Si Si O O Si O Si O O O Si Si O O Si O O Si O O Si O O O O O O O O O O Si O Si Si O O Si O O O O O O O O Si O O O O Hf Hf O O O O O O O O Hf Hf O O Hf O O O Hf O O O O Hf Hf O O O O Hf O Hf O O O Hf O Hf Hf O O O O O Hf Hf Hf O O O Hf Hf O O Hf O Hf O O O Hf O Hf O O O O Hf O Hf O O Zr Zr O O O O O Ta O O Zr O O O Zr Zr Zr O Ta O O O O O", "tags": "0110111100111100010000100000110111010111101111010000110011100111100010102121122122212112121111111122221112222122121112211221221112222211211222111111111111111111111111111", "positions_angstrom": [[9.99, 1.163, 5.684], [6.603, 0.93, 11.315], [2.405, 0.278, 18.327], [6.334, 0.602, 7.474], [10.298, 8.42, 9.656], [4.92, 3.73, 12.563], [7.258, 6.049, 14.199], [0.542, 9.375, 12.07], [8.33, 4.993, 8.177], [7.31, 4.896, 9.441], [9.863, 2.599, 9.513], [4.968, 8.695, 10.253], [8.945, 10.433, 10.585], [9.838, 4.163, 10.025], [10.016, 8.405, 8.065], [2.273, 7.023, 7.294], [2.165, 5.665, 6.396], [7.499, 7.337, 11.355], [5.89, 4.426, 8.76], [10.462, 2.546, 6.473], [2.137, 4.033, 8.466], [7.879, 7.685, 6.251], [5.161, 3.81, 10.964], [8.198, 4.75, 6.56], [9.816, 9.944, 7.564], [5.176, 10.099, 6.922], [4.969, 8.501, 7.144], [7.59, 0.715, 6.456], [4.574, 4.759, 13.741], [7.598, 6.376, 10.065], [8.616, 7.689, 7.688], [3.531, 4.168, 14.797], [0.135, 4.79, 11.319], [9.824, 9.177, 11.014], [2.608, 6.528, 8.819], [6.797, 4.106, 10.832], [9.007, 10.452, 6.239], [10.429, 3.724, 12.567], [4.101, 4.88, 10.319], [7.671, 0.763, 10.115], [4.641, 2.341, 10.483], [3.49, 7.952, 6.7], [3.883, 7.618, 12.784], [8.783, 8.225, 11.832], [8.291, 2.159, 9.522], [7.244, 0.031, 14.29], [8.546, 9.016, 5.487], [9.266, 1.415, 13.132], [6.987, 0.029, 8.839], [0.841, 7.789, 7.343], [8.214, 6.169, 5.717], [1.482, 3.083, 6.113], [4.149, 0.599, 12.583], [4.964, 0.936, 11.222], [6.249, 7.796, 6.406], [5.566, 3.624, 7.361], [2.665, 5.1, 9.617], [6.407, 8.463, 10.952], [0.138, 1.866, 10.731], [2.477, 4.132, 6.881], [10.492, 2.224, 8.056], [5.977, 5.126, 14.486], [3.903, 7.902, 11.184], [2.462, 8.231, 13.316], [4.533, 10.248, 10.206], [5.664, 2.043, 7.674], [4.088, 3.887, 6.733], [4.992, 8.235, 8.733], [10.514, 2.091, 12.353], [6.736, 4.058, 6.313], [1.668, 4.961, 10.869], [9.41, 3.754, 6.13], [3.438, 0.543, 22.138], [8.775, 0.47, 20.045], [2.025, 5.8, 22.622], [5.072, 3.717, 18.469], [2.263, 9.325, 20.51], [8.646, 2.301, 24.102], [8.648, 9.297, 24.103], [2.287, 5.769, 20.508], [0.91, 0.55, 22.337], [6.161, 4.051, 22.338], [0.588, 9.301, 24.149], [3.812, 3.953, 20.098], [9.942, 0.549, 23.729], [10.003, 8.161, 18.075], [9.996, 5.98, 19.894], [2.026, 9.3, 22.623], [4.879, 2.259, 16.388], [8.647, 5.801, 24.104], [9.952, 7.882, 14.846], [8.702, 4.203, 19.957], [8.018, 2.333, 20.475], [7.499, 0.59, 18.557], [7.23, 7.452, 15.085], [10.021, 9.22, 20.372], [3.618, 7.532, 20.0], [3.818, 3.971, 16.725], [8.689, 7.544, 22.145], [3.396, 9.297, 24.096], [8.69, 0.545, 22.146], [0.588, 2.301, 24.15], [0.948, 9.354, 18.978], [4.794, 9.339, 20.277], [3.497, 0.734, 16.581], [6.162, 0.552, 22.337], [3.436, 4.047, 22.139], [0.908, 4.05, 22.334], [4.689, 7.55, 23.724], [7.521, 5.852, 20.482], [7.278, 9.301, 22.63], [2.024, 2.301, 22.622], [4.795, 5.756, 20.072], [5.836, 2.3, 24.151], [0.423, 5.348, 16.853], [2.535, 4.268, 18.446], [7.518, 4.138, 18.348], [4.689, 0.549, 23.723], [9.942, 4.049, 23.728], [1.248, 2.295, 18.54], [9.468, -0.194, 16.011], [0.911, 7.549, 22.336], [6.163, 7.551, 22.339], [1.071, 5.718, 18.698], [4.689, 4.049, 23.723], [5.836, 5.799, 24.151], [7.482, 9.258, 20.37], [6.04, 5.795, 18.441], [4.976, 0.514, 18.262], [7.276, 2.301, 22.629], [3.394, 2.298, 24.093], [3.396, 5.801, 24.094], [0.589, 5.799, 24.149], [9.942, 7.549, 23.728], [10.09, 2.599, 15.386], [8.778, 7.56, 19.945], [3.438, 7.545, 22.138], [4.8, 2.202, 20.447], [2.241, 2.26, 20.302], [8.687, 4.048, 22.146], [7.277, 5.8, 22.631], [5.836, 9.302, 24.15], [3.787, 0.561, 20.053], [1.113, 5.748, 14.067], [3.932, 6.063, 13.054], [2.361, 10.426, 13.206], [0.465, 7.387, 13.248], [1.412, 1.586, 12.916], [2.314, 0.116, 15.105], [-0.051, 3.672, 19.066], [4.974, 7.675, 18.473], [8.603, 5.288, 14.647], [8.799, 1.245, 15.046], [10.14, 6.202, 11.831], [2.05, 7.558, 18.624], [8.868, 8.374, 16.406], [-0.072, 0.784, 18.903], [7.007, 9.282, 16.695], [7.544, 2.089, 16.16], [6.184, 9.287, 18.659], [-0.094, 4.606, 15.095], [6.451, 2.227, 17.811], [4.916, 5.626, 16.873], [6.152, 9.201, 14.912], [7.138, 6.452, 12.643], [2.284, 2.411, 16.824], [5.106, 8.384, 13.51], [4.68, 9.815, 15.795], [7.549, 7.366, 18.308]]}, "run_times": ["melt and quench of 2 cells with the learned potential PET-MAD, 64 runs (169 atoms): 3,575 to 5,745 s each on 4 vCPUs (AMD EPYC).", "r²SCAN relaxation, 128 runs (169 atoms): 101 to 1,097 s each on 16 vCPUs (AMD EPYC, Intel Xeon).", "HSE06 single point, 4 runs (169 atoms): 649 to 826 s each on 16 vCPUs (AMD EPYC, Intel Xeon)."]}